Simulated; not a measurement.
{"step": "CH2CC* → CH2C* + C*", "face": "CsCl-type RuSi(110)", "about": "Part of a network of reactions for the thermal atomic layer deposition of RuSi on itself. The slab was cut from the crystal at rev-vdW-DF2's lattice (a = 2.931 Å), and is 6.3 Å thick, with its lowest 50% of atoms held and Ru and Si outermost. In rev-vdW-DF2 it had the lowest surface energy of 8 endings of 5 low-index faces that aren't polar, each in its smallest cell, at chemical potentials midway between those of the film's equilibria with its two neighbouring solids. In rev-vdW-DF2's tests of this slab with Cl, CO and an adatom, a finer k-mesh than the energies' moved an energy of adsorption by up to 0.03 eV (1.5%), a wider cell (where the site was the same) by 0.02 eV (1.1%), and more held layers by 0.04 eV (2.2%), where the percentages are of those energies' mean size. The film is taken to be this form of the crystal, though it may grow in another, or be amorphous.", "method": "Plane-wave PAW DFT in our DFT code. rev-vdW-DF2 made the structures and vibrations, from starts that learned potentials proposed, and r²SCAN+rVV10, optB88-vdW and RPBE are single points on those structures. optB88-vdW is close kin to rev-vdW-DF2, so their agreement shows little, and RPBE has no dispersion, so it binds large fragments too weakly. A star marks what is adsorbed. Each fragment is alone in its cell on a clean face, where a film that grows is crowded and rough. Energies are electronic, with no zero-point energy unless they say so. The slab is Ru32Si32, with its lowest 32 atoms held, in a cell of 0.97 nm² by 22.5 Å, with a dipole correction. Its k-mesh is 2×2 shifted for structures and 3×3 for energies, which are extrapolated from a Gaussian smearing of 0.2 eV. Each energy had a search for lower electronic states. rev-vdW-DF2's also tested for a magnet, and the other methods have spin only where it found one. Wavenumbers are with the slab held still, so by the reduced mass the stretch of a bond to one of its atoms is too low, by up to about half where that atom is much the lighter. Reactants and products are each at their lowest found, and apart, from runs that aren't among those timed here. Atoms count as bonded within 1.22 times the sum of their covalent radii plus 0.1 Å, and hollows of different stacking aren't told apart.", "search": "The learned potential PET-MAD began 18 scans and 40 guesses with the bonds half made, and refined the lowest, which it also tried at 24 other places. Another learned potential climbed from 32 copies of the lowest tops. DFT tried 2 of the lowest paths, and a lower one may exist. Moves between sites and conformers are taken to be faster than the step. One calculator jumped between all these structures, which is the likely cause of any warning on its trajectory's energy.", "known_errors": ["Against 15 barriers of small molecules on Ru, Rh, Ir and NiAl, derived from measurements (three are those of functionals that match molecular beams, one of them RPBE), the mean absolute error was 0.41 eV (46% of the mean size) in rev-vdW-DF2, 0.50 (55%) in r²SCAN+rVV10, 0.35 (39%) in optB88-vdW and 0.16 (18%) in RPBE. On average rev-vdW-DF2 put the 7 from the gas 0.56 eV (77%) too low, the 5 splittings on the surface 0.29 eV (31%) too low and the 3 recombinations 0.28 eV (22%) too high. In rev-vdW-DF2, 29 differences between them of over 0.2 eV (0.87 on average) were 58% off, and 86% had the right sign. So rev-vdW-DF2 missed our pass mark (0.2 eV and 25%, with differences under 50% off and 85% right in sign). RPBE met it. Trends between faces are barely tested. No measured case had a halogen, a precursor or a large ligand, or was on Mo or a silicide.", "A random 162 steps were searched again on PET-MAD alone, about three times as hard and from another seed. In rev-vdW-DF2 its top was over 0.1 eV lower (about 14% of a typical barrier) in 24, and that much higher in 11. Only 10 of the lower ones were converged saddles that lead to the products, and those were at most 0.5 eV lower.", "As a test of the program alone, VASP made r²SCAN+rVV10 single points on the same structures for 1099 steps of smaller fragments without spin. Its barriers differed from our DFT code's by a mean 0.004 eV (0.6% of their mean size), and by at most 0.03."], "outcome": "The top is a saddle that was converged on DFT's forces, with a negative curvature along its mode. DFT relaxations from its two sides gave the structures before and after it. Those could stop at 0.05 eV/Å, so either may be a shelf and no true minimum.", "top_above_the_reactants_eV": {"rev-vdW-DF2": 1.48, "r²SCAN+rVV10": 1.4, "optB88-vdW": 1.59, "RPBE": 1.86, "range": "0.46 eV, 29% of their mean size (0.19 eV without RPBE)"}, "reaction_energy_eV": {"rev-vdW-DF2": 0.08, "r²SCAN+rVV10": -0.04, "optB88-vdW": 0.13, "RPBE": 0.53, "range": "0.57 eV, 292% of their mean size (0.17 eV without RPBE)", "signs": "differ"}, "rates": {"about": "By transition-state theory, at kT/h over the highest in free energy of the top and the two sides, with no tunnelling, diffusion or count of equivalent paths. Where two fragments meet, a constant is per site, and is to be multiplied by both coverages. The adsorbate's atoms vibrate harmonically on a rigid slab, with imaginary modes and those under 50 cm⁻¹ raised to that, which understates the entropy of what is loosely bound.", "°C": [200, 300, 400], "forward": {"rev-vdW-DF2_zero_point_change_to_the_top_eV": -0.04, "rev-vdW-DF2_prefactor_over_the_top_at_300_°C_per_s": "1.8e+12", "log10_rate_constant_per_s": {"rev-vdW-DF2": [-3.0, -0.3, 1.6], "r²SCAN+rVV10": [-2.2, 0.3, 2.1], "optB88-vdW": [-4.2, -1.3, 0.7], "RPBE": [-7.1, -3.7, -1.3], "range": [4.9, 4.0, 3.4], "range_without_RPBE": [2.0, 1.6, 1.4]}}, "backward": {"rev-vdW-DF2_zero_point_change_to_the_top_eV": -0.04, "rev-vdW-DF2_prefactor_over_the_top_at_300_°C_per_s": "8.5e+12", "log10_rate_constant_per_s": {"rev-vdW-DF2": [-1.5, 1.0, 2.8], "r²SCAN+rVV10": [-2.1, 0.6, 2.4], "optB88-vdW": [-2.2, 0.5, 2.3], "RPBE": [-0.9, 1.6, 3.3], "range": [1.3, 1.1, 1.0], "range_without_RPBE": [0.7, 0.5, 0.5]}}}, "in_rev-vdW-DF2": {"apart": {"CH2CC*": "C to 2 Ru and 1 Si; C to 1 Ru", "C*": "C to 3 Ru and 2 Si", "CH2C*": "C to 2 Ru and 1 Si; C to 1 Ru"}, "along_the_path": {"before": {"eV_against_the_top_on_the_structures_mesh": -0.78, "parting_C1–C2_Å": 1.41, "bonded": "C to 1 Ru and 2 Si; C to 1 Ru and 1 Si; C to 1 Ru"}, "top": {"eV_against_the_top_on_the_structures_mesh": 0.0, "parting_C1–C2_Å": 1.83, "bonded": "C to 3 Ru and 2 Si; C to 2 Ru and 1 Si; C to 1 Ru"}, "after": {"eV_against_the_top_on_the_structures_mesh": -1.03, "parting_C1–C2_Å": 2.7, "bonded": "C to 3 Ru and 2 Si; C to 2 Ru and 1 Si; C to 1 Ru"}}, "at_the_top": {"bonds_to_the_slab_Å": {"C1–Si(s)": [1.86, 1.9], "C1–Ru(s)": [2.19, 2.21, 2.23], "C2–Si(s)": [1.84], "C2–Ru(s)": [2.07, 2.31], "C3–Ru(s)": [2.27]}, "own_bonds_Å": {"C1–C2": 1.83, "C2–C3": 1.41, "C3–H4": 1.09, "C3–H5": 1.09}, "bader_charge_e": -2.32, "bader_charges_e": {"C1": -1.55, "C2": -0.81, "C3": -0.08, "H4": 0.06, "H5": 0.05}, "work_function_eV": {"clean": 5.14, "with_it": 4.75}, "d_band_centre_of_the_bonded_atoms_when_clean_eV": -1.4, "largest_move_of_a_slab_atom_Å": 0.52, "wavenumbers_cm-1": "310i 198 273 358 437 453 542 690 730 868 976 1276 1421 3019 3105", "structure_Å": "C1 0.00 0.00 0.08; C2 -0.19 1.49 1.11; C3 -1.22 1.29 2.05; H4 -1.58 2.15 2.62; H5 -1.36 0.31 2.53; Ru(s) 0.02 -0.04 -2.14; Si(s) 1.36 1.32 0.14; Si(s) -1.00 -1.57 0.16; Ru(s) -1.82 1.20 -0.13; Ru(s) 1.79 -1.31 -0.17; Ru(s) -0.03 3.46 -0.09"}}, "run_times": ["a search for a fragment's poses with the learned potential PET-MAD (69 atoms): 222 s on 16 vCPUs (Intel Xeon).", "a search for a step's saddles with the learned potential PET-MAD (69 atoms): 684 s on 16 vCPUs (Intel Xeon).", "rev-vdW-DF2 search for a saddle and its ends in our DFT code, with the learned potential PET-MAD choosing the steps (69 atoms): 343 s on 16 vCPUs (AMD EPYC).", "rev-vdW-DF2 relaxation of a slab in our DFT code (64 atoms): 22 s on 16 vCPUs (AMD EPYC).", "rev-vdW-DF2 single point on a slab in our DFT code, with a search for lower electronic states, 3 runs (64 to 69 atoms): 13 to 451 s each on 16 vCPUs (AMD EPYC, Intel Xeon).", "r²SCAN+rVV10 single point on a slab in our DFT code, with a search for lower electronic states, 2 runs (64 to 69 atoms): 57 to 85 s each on 16 vCPUs (AMD EPYC).", "optB88-vdW single point on a slab in our DFT code, with a search for lower electronic states, 2 runs (64 to 69 atoms): 25 to 27 s each on 16 vCPUs (AMD EPYC).", "RPBE single point on a slab in our DFT code, with a search for lower electronic states, 2 runs (64 to 69 atoms): 15 to 37 s each on 16 vCPUs (AMD EPYC, Intel Xeon).", "searches for saddles and their ends with a learned potential, and not DFT (69 atoms): 18 s on one shared H100.", "rev-vdW-DF2 force constants of an adsorbate by finite differences in our DFT code (69 atoms): 224 s on 16 vCPUs (AMD EPYC)."]}